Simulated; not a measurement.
{"material": "rutile TiO₂ with 1 Al for Ti and 1 Sb for Ti in 16 formula units, in the lowest arrangement found, stress-free", "wanted": "its permittivity, soft modes and gap, as a capacitor's dielectric", "series": ["rutile TiO₂ with 1 Al for Ti in 16 formula units, made neutral, in the lowest arrangement found, stress-free: what makes it neutral changes", "rutile TiO₂ with 1 Al for Ti and 1 M for Ti in 16 formula units, in the lowest arrangement found, stress-free: M changes", "rutile TiO₂ with n times 1 Al for Ti and 1 Sb for Ti, in the lowest arrangement found, stress-free: the share changes", "rutile TiO₂ with 1 M for Ti and 1 Sb for Ti in 16 formula units, in the lowest arrangement found, stress-free: M changes"], "method": "Plane-wave PAW DFT in VASP 6.6.1 (a patched build, r10), at 0 K and without spin, in a neutral periodic cell, Ti₁₄AlSbO₃₂. It has a cutoff of 600 eV, mostly the GW potentials, a correction for Pulay stress, and 8 k-points, moved a quarter of a step off Γ. The learned potential PET-MAD relaxed all 6 distinct arrangements of the added and missing atoms. It then searched for distortions from 190 shaken starts, and PBEsol relaxed its lowest 4 minima and went on from the lowest. The arrangements had two searches, of which the second and longer favoured symmetric ones, and replaced the first only if PBEsol put it 3 meV per formula unit lower. Each functional relaxed the atoms and the lattice itself, and went on downhill wherever a vibration at Γ was unstable, alone or with a strain, whose stiffness was taken from the learned potential. So only distortions with this cell's period were tried. Force constants are by central differences: along all 141 directions in PBEsol, and along the soft and polar ones (17 in r²SCAN+rVV10 and 17 in the LDA) in the others, with PBEsol's between the rest. Optical permittivities and Born charges are by perturbation theory, which VASP doesn't have for meta-GGAs. So each permittivity that is labelled r²SCAN+rVV10 has that functional's structure and forces, but PBEsol's optical part and Born charges on that structure. For fields of 1 MV/cm, the atoms are relaxed at fixed strain under the field's forces on their zero-field Born charges, with the symmetry that the field leaves. Gaps are on a finer mesh through Γ. A hybrid's is for the r²SCAN+rVV10 structure, as PBEsol's gap there plus the hybrid's change from it on a coarse mesh. The dielectric-dependent hybrid is PBE0 with its share of exact exchange set to 1 over PBEsol's mean optical permittivity there.", "definitions": "Permittivities are relative and at fixed strain, for one domain with classical ions at 0 K, and have no part from moving walls, hopping defects or carriers. a, b and c are the conventional axes of the ideal rutile structure, as this cell deforms them. Where it shears them, values along a, b and c are along the three perpendicular directions that lie nearest to them. A mean is a third of the trace. A numerical range is for every force constant being 0.1 eV/Å² stiffer or softer, and a permittivity is given as over a value where a direction that carries a dipole is too flat to resolve. The permittivity between two fields is the change in electric displacement over the change in field, each applied to the relaxed cell. An axis's soft mode is the lowest transverse vibration that gives at least a tenth of the ions' permittivity along it, or else the one that gives most. Where several give about a tenth, a slight change in the forces can change which that is. A negative frequency is an imaginary one. A polar distortion is one that allows a polarisation which the ions on their ideal sites wouldn't, and may be only a dopant's off-centring. Shifts are from the nearest ideal sites, less the anions' mean shift. Their polarisation has no part from the electrons, and includes that of the atoms that move around a dopant or vacancy, which isn't ferroelectricity. Space groups hold within 0.012 Å, and coordinations are Hoppe's effective ones. A cell's framework is the bonds of the cations on Ti's sites, up to 1.3 times each one's mean length. The cell counts as its phase while it keeps most of the ideal framework's bonds, gains few others, and keeps roughly its shape, so it may be tilted, distorted, or rebuilt around a dopant.", "known_errors": ["Against measurements, where the first method is judged by marks that were set beforehand. In these checks alone, a cell with any polar distortion counts as having a 1/ε of 0, since none of the measured crystals is ferroelectric.", "1/ε of rutile, anatase, SnO₂ and GeO₂ at room temperature, in r²SCAN+rVV10, PBEsol and the LDA: 7 values are off by a mean 27%, 31% and 21%, or with signs −23%, −31% and −19% (mark 20%). That misses.", "1/ε of rutile, titanates and BaZrO₃ under 50 K, in r²SCAN+rVV10, PBEsol and the LDA: 6 values are off by a mean 32%, 49% and 31%, or with signs −27%, −49% and −2.7% (mark 20%). That misses.", "1/ε between undoped oxides or their axes, in r²SCAN+rVV10, PBEsol and the LDA: 20 changes are off by 23%, 24% and 26% of their mean size (mark 50%); the sign is right in 20, 20 and 20 of 20 (mark 80%). That passes. Scored again afterwards, with each polar cell's own permittivity: 20 changes are off by 24%, 26% and 26% of their mean size; the sign is right in 20, 19 and 20 of 20.", "1/ε with doping or alloying, in rutile, perovskites and MgO, where Al in rutile has only a sign, in r²SCAN+rVV10, PBEsol and the LDA: 7 changes are off by 132%, 122% and 136% of their mean size (mark 50%); the sign is right in 8, 5 and 7 of 10 (mark 80%). That misses. Scored again afterwards, with each polar cell's own permittivity: 7 changes are off by 62%, 72% and 63% of their mean size; the sign is right in 8, 6 and 7 of 10.", "SrTiO₃'s permittivity between ±1 MV/cm at room temperature, from a fit that is probably extrapolated, and which of two directions in rutile a field lowers more, in r²SCAN+rVV10, PBEsol and the LDA: 1 value is off by 39%, 54% and 17%, or with signs 39%, 54% and 17% (mark 30%); the sign is right in 1, 1 and 1 of 1 (mark 100%). That misses.", "Undoped oxides' soft modes at room temperature, in r²SCAN+rVV10, PBEsol and the LDA: 11 values are off by a mean 17%, 27% and 15%, or with signs −14%, −27% and −9% (mark 15%). That misses.", "Undoped oxides' lattice constants at room temperature, in r²SCAN+rVV10, PBEsol and the LDA: 12 values are off by a mean 0.2%, 0.3% and 1.2%, or with signs −0.2%, −0.3% and −1.2% (mark 0.5%). That passes.", "Undoped oxides' optical permittivity, which for the first method is PBEsol's on its structure, in r²SCAN+rVV10, PBEsol and the LDA: 7 values are off by a mean 15%, 16% and 15%, or with signs 15%, 16% and 15% (mark 10%). That misses.", "Undoped oxides' gaps, mostly optical ones, in HSE06, the dielectric-dependent hybrid, r²SCAN+rVV10, PBEsol and the LDA: 18 values are off by a mean 8%, 6%, 29%, 42% and 40%, or with signs −2.6%, 3.0%, −29%, −42% and −40% (mark 10%); 11 changes are off by 38%, 20%, 38%, 48% and 43% of their mean size (mark 50%); the sign is right in 10, 11, 10, 9 and 10 of 11 (mark 80%). That passes.", "Undoped rutile TiO₂ is much too soft here. Its permittivity in r²SCAN+rVV10 is about 270 along a and 440 along c, against a measured 90 and 167 at room temperature, and 115 and 251 at 4 K (Samara and Peercy). So it probably turns polar too readily with strain or dopants. In PBEsol even the stress-free crystal distorts, by its vibration at (½, ½, ¼), which the real one doesn't.", "A ferroelectric cell's permittivity is that of one frozen domain. So a dopant or strain that makes it more polar can lower it here, and yet raise it at room temperature, by bringing the Curie point nearer. No such permittivity has a check against measurements.", "A finer k-mesh moved a soft mode's force constant by up to 0.1 eV/Å² in rutile, anatase and SrTiO₃, which is about 3% of a permittivity of 100, and 30% of one of 1,000. Equivalent axes can differ by as much. Four cases were repeated whole on finer meshes, which moved their gaps by under 1%.", "In the first 63 repeats in Quantum ESPRESSO, with other potentials, PBEsol's 1/ε differed by a median 3%. Soft crystals differed more: KTaO₃'s permittivity was about 330 here and 2,500 there, and BaO's 109 and 75.", "A doped cell is one arrangement, and not an average over them. So the arrangement, and the cell's shape, can decide the sign of a change, and of a trend with the share.", "The learned potential slightly favours polar forms. Of the first 135 cells that were searched again from another seed, two ended lower, by 1 and 4 meV per formula unit. "], "doubts": ["Some of these results are doubtful; see the notes after them."], "static_permittivity_along_a_b_c": {"r²SCAN+rVV10": [172, 172, 266], "PBEsol": [328, 328, 670], "LDA": [138, 138, 225]}, "mean_static_permittivity": {"r²SCAN+rVV10": 204, "PBEsol": 442, "LDA": 167}, "principal_static_permittivities": {"r²SCAN+rVV10": [164, 180, 266], "PBEsol": [275, 381, 670], "LDA": [131, 145, 225]}, "optical_permittivity_along_a_b_c": {"PBEsol on the r²SCAN+rVV10 structure": [6.78, 6.78, 8.12], "PBEsol": [6.74, 6.74, 8.12], "LDA": [6.8, 6.8, 8.12]}, "along c (the most polarisable axis in PBEsol)": {"static_permittivity's_numerical_range": {"r²SCAN+rVV10": [249, 286], "PBEsol": [560, 840], "LDA": [214, 239]}, "permittivity_between_fields_of_±1_MV_per_cm": {"r²SCAN+rVV10": 212, "PBEsol": 289, "LDA": 192}, "polarisation_gained_in_each_field_uC_per_cm2": {"r²SCAN+rVV10": [17.99, 19.36], "PBEsol": [23.66, 27.37], "LDA": [16.29, 17.59]}, "energy_stored_in_each_field_J_per_cm3": {"r²SCAN+rVV10": [8.09, 8.88], "PBEsol": [8.64, 10.05], "LDA": [7.42, 8.22]}}, "soft_mode_along_a_b_c_per_cm": {"r²SCAN+rVV10": [68, 68, 79], "PBEsol": [47, 47, 52], "LDA": [71, 71, 86]}, "its_share_of_the_ions'_permittivity": {"r²SCAN+rVV10": [0.21, 0.21, 0.21], "PBEsol": [0.39, 0.39, 0.6], "LDA": [0.17, 0.17, 0.19]}, "the_cell's_lowest_and_highest_optical_vibration_per_cm": {"PBEsol": [47, 793]}, "gap_eV": {"r²SCAN+rVV10": 2.17, "PBEsol": 1.78, "LDA": 1.76, "HSE06": 3.35, "dielectric-dependent hybrid": 3.04}, "dielectric-dependent_hybrid's_share_of_exact_exchange": 0.138, "space_group": {"r²SCAN+rVV10": "Fmm2, whose arrangement is itself polar", "PBEsol": "Fmm2, whose arrangement is itself polar", "LDA": "Fmm2, whose arrangement is itself polar"}, "a_b_c_A": {"r²SCAN+rVV10": [4.579, 4.579, 2.954], "PBEsol": [4.59, 4.59, 2.945], "LDA": [4.549, 4.549, 2.925]}, "angles_deg": {"r²SCAN+rVV10": [90.0, 90.0, 90.1], "PBEsol": [90.0, 90.0, 90.1], "LDA": [90.0, 90.0, 90.1]}, "volume_per_formula_unit_A3": {"r²SCAN+rVV10": 30.97, "PBEsol": 31.02, "LDA": 30.27}, "mean_polar_shift_of_Ti_along_a_b_c_A": {"r²SCAN+rVV10": [0.0, 0.0, -0.009], "PBEsol": [0.0, 0.0, -0.008], "LDA": [0.0, 0.0, -0.008]}, "polarisation_of_the_ions'_shifts_by_formal_charges_uC_per_cm2": {"r²SCAN+rVV10": 1.4, "PBEsol": 1.2, "LDA": 1.3}, "what_explains_them_in_r²SCAN+rVV10": {"by_element": {"Ti": {"mean_bond_A": 1.953, "shortest_bond_A": 1.878, "coordination": 6.0, "largest_shift_A": 0.1, "mean_PBEsol_born_charge_along_a_b_c_e": [6.02, 6.02, 7.47]}, "Sb": {"mean_bond_A": 1.978, "shortest_bond_A": 1.973, "coordination": 6.0, "largest_shift_A": 0.0, "mean_PBEsol_born_charge_along_a_b_c_e": [5.89, 5.89, 5.37]}, "Al": {"mean_bond_A": 1.915, "shortest_bond_A": 1.895, "coordination": 6.0, "largest_shift_A": 0.02, "mean_PBEsol_born_charge_along_a_b_c_e": [3.77, 3.77, 3.74]}, "O": {"largest_shift_A": 0.06, "mean_PBEsol_born_charge_along_a_b_c_e": [-2.94, -2.94, -3.55]}}, "framework's_bonds": {"ideal": 96, "lost": 0, "new": 0}, "valence_edge": {"over_the_mean_potential_at_the_oxygen_cores_eV": 122.79, "elements'_shares": {"O": 0.98}}, "conduction_edge": {"over_the_mean_potential_at_the_oxygen_cores_eV": 124.96, "elements'_shares": {"Ti": 0.94}}}, "changes": {"from": "rutile TiO₂, stress-free", "1000 over the mean static permittivity": {"r²SCAN+rVV10": 1.8, "PBEsol": 0.2, "LDA": 1.9, "methods_agree_on_the_sign": "too close to tell"}, "the permittivity between fields of ±1 MV/cm along the most polarisable axis": {"r²SCAN+rVV10": -92.0, "PBEsol": -126.0, "LDA": -80.0, "methods_agree_on_the_sign": "yes"}, "the gap, in eV": {"r²SCAN+rVV10": -0.04, "PBEsol": -0.09, "LDA": -0.08, "HSE06": -0.05, "dielectric-dependent hybrid": 0.04, "methods_agree_on_the_sign": "no"}}, "r²SCAN+rVV10_structure": {"cell_A": [[4.577, 4.577, 5.908], [4.577, 4.577, -5.908], [-4.581, 4.581, -5.908]], "fractional_positions": {"Ti": "0.1287 0.3713 0.0052; 0.0001 0.9999 0.0000; 0.3799 0.1201 0.0090; 0.1281 0.8719 0.5000; 0.9916 0.5084 0.5000; 0.3793 0.6334 0.5000; 0.6281 0.3719 0.5000; 0.8666 0.1207 0.5000; 0.2501 0.7499 0.0000; 0.6235 0.8765 0.9948; 0.5001 0.4999 0.0000; 0.8710 0.6290 0.9910; 0.7501 0.2499 0.0000; 0.7446 0.7554 0.5000", "Sb": "0.2504 0.2496 0.5000", "Al": "0.5019 0.9981 0.5000", "O": "0.0971 0.0972 0.5000; 0.2226 0.2774 0.6980; 0.4770 0.0230 0.6941; 0.0246 0.4754 0.3020; 0.0989 0.5962 0.0015; 0.2829 0.2171 0.3059; 0.1521 0.1523 0.9996; 0.3477 0.3479 0.9996; 0.5974 0.0977 0.9985; 0.0265 0.9713 0.8045; 0.2770 0.7221 0.8044; 0.1538 0.6530 0.5000; 0.3498 0.8504 0.5000; 0.5287 0.4735 0.8045; 0.2242 0.7780 0.1955; 0.4028 0.4029 0.5000; 0.5984 0.5973 0.5000; 0.7779 0.2230 0.8044; 0.4734 0.5275 0.1956; 0.6496 0.1502 0.5000; 0.8470 0.3462 0.5000; 0.7220 0.2758 0.1955; 0.9725 0.0266 0.1956; 0.7189 0.7811 0.6934; 0.9719 0.5281 0.6954; 0.5255 0.9745 0.3066; 0.4023 0.9026 0.9985; 0.7765 0.7235 0.3046; 0.6525 0.6519 0.0004; 0.8481 0.8475 0.0004; 0.9038 0.4011 0.0015; 0.9027 0.9016 0.5000"}}, "notes_on_the_results": {"doubts": ["In PBEsol a vibration that carries a dipole is so soft that the static permittivity along c (the most polarisable axis in PBEsol) is uncertain by more than 20%.", "The functionals differ more than twofold on the static permittivity along c (the most polarisable axis in PBEsol).", "In r²SCAN+rVV10, PBEsol and the LDA the cell is polar, so its permittivity may be a frozen ferroelectric's, and far from that at room temperature."]}, "run_times": ["a search with the learned potential PET-MAD, 4 runs (48 atoms): 156 to 206 s each on 16 vCPUs (AMD EPYC).", "a search with the learned potential PET-MAD, 4 runs (48 atoms): 202 to 383 s each on 32 vCPUs (AMD EPYC).", "PBEsol relaxation in VASP, 25 runs (48 atoms): 92 to 896 s each on 32 vCPUs (AMD EPYC, Intel Xeon).", "PBEsol forces on displaced atoms in VASP, 12 runs (48 atoms): 1,062 to 2,570 s each on 32 vCPUs (AMD EPYC, Intel Xeon).", "r²SCAN+rVV10 relaxation in VASP, 5 runs (48 atoms): 501 to 1,528 s each on 32 vCPUs (AMD EPYC, Intel Xeon).", "PBEsol permittivity and Born charges by perturbation theory in VASP, 3 runs (48 atoms): 2,764 to 3,957 s each on 32 vCPUs (AMD EPYC, Intel Xeon).", "r²SCAN+rVV10 forces on displaced atoms in VASP, 9 runs (48 atoms): 1,030 to 1,687 s each on 32 vCPUs (AMD EPYC, Intel Xeon).", "r²SCAN+rVV10 relaxation under constant forces in VASP, 4 runs (48 atoms): 1,739 to 2,398 s each on 32 vCPUs (AMD EPYC, Intel Xeon).", "r²SCAN+rVV10 levels on a fine mesh in VASP (48 atoms): 1,275 s on 32 vCPUs (AMD EPYC).", "PBEsol relaxation under constant forces in VASP, 3 runs (48 atoms): 237 to 1,264 s each on 32 vCPUs (AMD EPYC, Intel Xeon).", "PBEsol levels on a fine mesh in VASP, 5 runs (48 atoms): 761 to 1,037 s each on 32 vCPUs (AMD EPYC).", "LDA relaxation in VASP, 4 runs (48 atoms): 153 to 1,195 s each on 32 vCPUs (AMD EPYC).", "LDA forces on displaced atoms in VASP, 4 runs (48 atoms): 236 to 1,644 s each on 32 vCPUs (AMD EPYC).", "LDA permittivity and Born charges by perturbation theory in VASP (48 atoms): 4,371 s on 32 vCPUs (AMD EPYC).", "LDA relaxation under constant forces in VASP, 2 runs (48 atoms): 687 to 908 s each on 32 vCPUs (AMD EPYC, Intel Xeon).", "LDA levels on a fine mesh in VASP (48 atoms): 792 s on 32 vCPUs (AMD EPYC).", "HSE06 single point in VASP, 4 runs (48 atoms): 1,191 to 1,996 s each on 32 vCPUs (AMD EPYC, Intel Xeon).", "dielectric-dependent hybrid single point in VASP (48 atoms): 1,549 s on 32 vCPUs (AMD EPYC)."]}